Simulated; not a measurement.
{"step": "HCO* → CO* + H*", "face": "Pt(111)", "about": "Part of a network of reactions for the thermal atomic layer deposition of Pt on itself. The slab was cut from the crystal at rev-vdW-DF2's lattice (a = 3.954 Å), and is 6.8 Å thick, with its lowest 50% of atoms held. In rev-vdW-DF2's tests of this slab with Cl, CO and an adatom, a finer k-mesh than the energies' moved an energy of adsorption by up to 0.02 eV (1.5%), a wider cell (where the site was the same) by 0.03 eV (1.7%), and more held layers by 0.04 eV (2.7%), where the percentages are of those energies' mean size.", "method": "Plane-wave PAW DFT in our DFT code. rev-vdW-DF2 made the structures and vibrations, from starts that learned potentials proposed, and r²SCAN+rVV10, optB88-vdW and RPBE are single points on those structures. optB88-vdW is close kin to rev-vdW-DF2, so their agreement shows little, and RPBE has no dispersion, so it binds large fragments too weakly. A star marks what is adsorbed. Each fragment is alone in its cell on a clean face, where a film that grows is crowded and rough. Energies are electronic, with no zero-point energy unless they say so. The slab is Pt76, with its lowest 38 atoms held, in a cell of 1.29 nm² by 22.5 Å, with a dipole correction. Its k-mesh is 2×2 shifted for structures and 3×3 shifted for energies, which are extrapolated from a Gaussian smearing of 0.2 eV. Each energy had a search for lower electronic states. rev-vdW-DF2's also tested for a magnet, and the other methods have spin only where it found one. Wavenumbers are with the slab held still, so by the reduced mass the stretch of a bond to one of its atoms is too low, by up to about half where that atom is much the lighter. Reactants and products are each at their lowest found, and apart, from runs that aren't among those timed here. Atoms count as bonded within 1.22 times the sum of their covalent radii plus 0.1 Å, and hollows of different stacking aren't told apart.", "search": "The learned potential PET-MAD began 18 scans and 40 guesses with the bonds half made, and refined the lowest, which it also tried at 24 other places. Another learned potential climbed from 32 copies of the lowest tops. DFT tried 3 of the lowest paths, and a lower one may exist. Moves between sites and conformers are taken to be faster than the step. One calculator jumped between all these structures, which is the likely cause of any warning on its trajectory's energy.", "known_errors": ["Against 15 barriers of small molecules on Ru, Rh, Ir and NiAl, derived from measurements (three are those of functionals that match molecular beams, one of them RPBE), the mean absolute error was 0.41 eV (46% of the mean size) in rev-vdW-DF2, 0.50 (55%) in r²SCAN+rVV10, 0.35 (39%) in optB88-vdW and 0.16 (18%) in RPBE. On average rev-vdW-DF2 put the 7 from the gas 0.56 eV (77%) too low, the 5 splittings on the surface 0.29 eV (31%) too low and the 3 recombinations 0.28 eV (22%) too high. In rev-vdW-DF2, 29 differences between them of over 0.2 eV (0.87 on average) were 58% off, and 86% had the right sign. So rev-vdW-DF2 missed our pass mark (0.2 eV and 25%, with differences under 50% off and 85% right in sign). RPBE met it. Trends between faces are barely tested. No measured case had a halogen, a precursor or a large ligand, or was on Mo or a silicide.", "A random 162 steps were searched again on PET-MAD alone, about three times as hard and from another seed. In rev-vdW-DF2 its top was over 0.1 eV lower (about 14% of a typical barrier) in 24, and that much higher in 11. Only 10 of the lower ones were converged saddles that lead to the products, and those were at most 0.5 eV lower.", "As a test of the program alone, VASP made r²SCAN+rVV10 single points on the same structures for 1099 steps of smaller fragments without spin. Its barriers differed from our DFT code's by a mean 0.004 eV (0.6% of their mean size), and by at most 0.03."], "outcome": "The top is a saddle that was converged on DFT's forces, with a negative curvature along its mode. DFT relaxations from its two sides gave the structures before and after it. Those could stop at 0.05 eV/Å, so either may be a shelf and no true minimum.", "top_above_the_reactants_eV": {"rev-vdW-DF2": 0.27, "r²SCAN+rVV10": 0.26, "optB88-vdW": 0.32, "RPBE": 0.33, "range": "0.07 eV, 24% of their mean size (0.06 eV without RPBE)"}, "reaction_energy_eV": {"rev-vdW-DF2": -1.01, "r²SCAN+rVV10": -1.18, "optB88-vdW": -0.87, "RPBE": -0.85, "range": "0.33 eV, 34% of their mean size (0.31 eV without RPBE)", "signs": "agree"}, "rates": {"about": "By transition-state theory, at kT/h over the highest in free energy of the top and the two sides, with no tunnelling, diffusion or count of equivalent paths. Where two fragments meet, a constant is per site, and is to be multiplied by both coverages. The adsorbate's atoms vibrate harmonically on a rigid slab, with imaginary modes and those under 50 cm⁻¹ raised to that, which understates the entropy of what is loosely bound.", "°C": [200, 300, 400], "forward": {"rev-vdW-DF2_zero_point_change_to_the_top_eV": -0.11, "rev-vdW-DF2_prefactor_over_the_top_at_300_°C_per_s": "1.4e+12", "log10_rate_constant_per_s": {"rev-vdW-DF2": [10.5, 10.8, 11.0], "r²SCAN+rVV10": [10.6, 10.9, 11.1], "optB88-vdW": [9.9, 10.3, 10.6], "RPBE": [9.9, 10.3, 10.6], "range": [0.7, 0.6, 0.5], "range_without_RPBE": [0.7, 0.6, 0.5]}}, "backward": {"rev-vdW-DF2_zero_point_change_to_the_top_eV": 0.03, "rev-vdW-DF2_prefactor_over_the_top_at_300_°C_per_s": "1.2e+13", "log10_rate_constant_per_s": {"rev-vdW-DF2": [-0.9, 1.5, 3.3], "r²SCAN+rVV10": [-2.6, 0.2, 2.1], "optB88-vdW": [0.0, 2.3, 3.9], "RPBE": [0.2, 2.5, 4.1], "range": [2.8, 2.3, 2.0], "range_without_RPBE": [2.6, 2.1, 1.8]}}}, "in_rev-vdW-DF2": {"apart": {"HCO*": "C to 1 Pt", "CO*": "C to 3 Pt", "H*": "H to 3 Pt"}, "along_the_path": {"before": {"eV_against_the_top_on_the_structures_mesh": -0.26, "parting_C1–H2_Å": 1.12, "bonded": "C to 1 Pt"}, "top": {"eV_against_the_top_on_the_structures_mesh": 0.0, "parting_C1–H2_Å": 1.26, "bonded": "C to 1 Pt; H to 1 Pt"}, "after": {"eV_against_the_top_on_the_structures_mesh": -1.1, "parting_C1–H2_Å": 3.13, "bonded": "C to 1 Pt; H to 1 Pt"}}, "at_the_top": {"bonds_to_the_slab_Å": {"C1–Pt(s)": [1.96], "H2–Pt(s)": [1.92]}, "own_bonds_Å": {"C1–H2": 1.26, "C1–O3": 1.18}, "bader_charge_e": -0.0, "bader_charges_e": {"C1": 0.95, "H2": 0.07, "O3": -1.02}, "work_function_eV": {"clean": 5.95, "with_it": 6.0}, "d_band_centre_of_the_bonded_atoms_when_clean_eV": -2.18, "largest_move_of_a_slab_atom_Å": 0.16, "wavenumbers_cm-1": "266i 41 226 256 330 708 939 1342 1818", "structure_Å": "C1 0.00 0.00 1.98; H2 1.02 0.71 1.76; O3 -0.35 -0.22 3.09; Pt(s) -0.58 -0.45 0.16; Pt(s) 1.70 1.24 0.05"}}, "run_times": ["a search for a fragment's poses with the learned potential PET-MAD (79 atoms): 300 s on 16 vCPUs (Intel Xeon).", "a search for a step's saddles with the learned potential PET-MAD (79 atoms): 1,270 s on 16 vCPUs (AMD EPYC).", "rev-vdW-DF2 search for a saddle and its ends in our DFT code, with the learned potential PET-MAD choosing the steps (79 atoms): 1,116 s on 16 vCPUs (AMD EPYC).", "rev-vdW-DF2 relaxation of a slab in our DFT code (76 atoms): 85 s on 16 vCPUs (Intel Xeon).", "rev-vdW-DF2 single point on a slab in our DFT code, with a search for lower electronic states, 3 runs (76 to 79 atoms): 46 to 1,589 s each on 16 vCPUs (AMD EPYC, Intel Xeon).", "r²SCAN+rVV10 single point on a slab in our DFT code, with a search for lower electronic states, 2 runs (76 to 79 atoms): 208 to 238 s each on 16 vCPUs (AMD EPYC).", "optB88-vdW single point on a slab in our DFT code, with a search for lower electronic states, 2 runs (76 to 79 atoms): 71 to 112 s each on 16 vCPUs (AMD EPYC).", "RPBE single point on a slab in our DFT code, with a search for lower electronic states, 2 runs (76 to 79 atoms): 70 to 78 s each on 16 vCPUs (AMD EPYC).", "searches for saddles and their ends with a learned potential, and not DFT (79 atoms): 7 s on one shared H100.", "rev-vdW-DF2 force constants of an adsorbate by finite differences in our DFT code (79 atoms): 885 s on 16 vCPUs (Intel Xeon)."]}